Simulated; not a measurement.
{"formula": "Sc3Ir4Al", "space_group": "Pmmm", "property": "surface energy and work function", "of": {"face": "(0 1 1)", "terminations": ["ScIr, with ScIr at 1.01 Å and IrAl at 1.99 Å beneath it as cut", "ScIr, with IrAl at 0.99 Å beneath it as cut"]}, "method": {"name": "r²SCAN on a slab", "program": "dft", "known_error": "In our r²SCAN tests, work functions were 0.2 eV too low on average and up to 0.7 (37 faces of 16 crystals), and five elements' mean surface energies within 21% of measurement; compounds' are untested."}, "notes": ["The surface stress is rough: in our test on one face of a metal, it went from 0.8 to 1.9 N/m with the mesh and the thickness.", "The cut breaks 31.6 Sc–Ir (2.69 to 2.81 Å), 12.6 Ir–Ir (3.08 to 3.22 Å), 6.3 Ir–Al (2.74 Å), 6.3 Sc–Al (3.11 Å) and 6.3 Sc–Sc (3.19 Å) bonds per nm², for the two new faces together.", "The slab's two sides differ, so its energy and stress are their means, and any pair of numbers is in the order of the terminations.", "The slab is bare and stoichiometric. A learned potential (PET-OMat) chose its cut and starting positions, from which r²SCAN relaxed it, with its middle held. A reconstruction may have been missed, and no other thickness was tried.", "The values leave out spin–orbit coupling."], "values": {"mean_surface_energy_J_per_m2": 2.47, "work_function_eV": [3.49, 3.32], "mean_tensile_surface_stress_averaged_over_directions_N_per_m": 3.3, "outer_atoms_move_out_from_slab_middle_A": [{"Sc": 0.01, "Ir": -0.32}, {"Ir": -0.19, "Sc": 0.03}]}, "structure": {"cell": {"a": 3.178, "b": 4.454, "c": 8.899}, "sites": [["Sc", "1a", 0, 0, 0], ["Sc", "2r", 0, 0.5, 0.2562], ["Ir", "1f", 0.5, 0.5, 0], ["Ir", "1h", 0.5, 0.5, 0.5], ["Ir", "2s", 0.5, 0, 0.2611], ["Al", "1c", 0, 0, 0.5]], "relaxed_in": "r²SCAN", "starting_structure": "a calculated one from the Alexandria database", "slab": {"atoms": 24, "thickness_A": 11.9, "surface_cell": {"a": 3.18, "b": 9.95, "gamma": 90.0}}}, "ground_state": {"method": "r²SCAN", "program": "dft", "energy_above_hull_meV_per_atom": 26, "magnetic_order": "none"}, "notes_on_the_results": {"notes": ["Another cut of this face gives 2.43 J/m², as the mean of its two sides.", "Another cut of this face gives 2.42 J/m²."]}, "run_times": {"this_property": ["The learned potential PET-OMat, first guess at the structure, which DFT may not use (8 atoms): 12 s on 4 vCPUs (Intel Xeon).", "The learned potential PET-OMat, screening and relaxations of candidate slabs, 4 runs (at most 112 atoms): from 23 s (1 face) to 3.0 min (12 faces) on 16 vCPUs, summing to 4.8 min.", "r²SCAN relaxation in a fixed cell, 4 runs (cell with vacuum): from 59 s (16 atoms, 108 k-points, 5 steps) to 7.1 min (48 atoms, 24 k-points, 6 steps) on 16 vCPUs (Intel Xeon), summing to 12 min.", "r²SCAN single point, 6 runs: from 35 s (8 atoms, 1,734 k-points) to 4.1 min (48 atoms, 54 k-points, cell with vacuum) on 16 vCPUs (Intel Xeon), summing to 11 min.", "r²SCAN single point, 3 runs: from 26 s (8 atoms, 1,785 k-points) to 50 s (24 atoms, 119 k-points, cell with vacuum) on 4 vCPUs, summing to 1.9 min.", "r²SCAN relaxation in a fixed cell (24 atoms, 60 k-points, cell with vacuum, 4 steps): 4 s on one H100 GPU.", "Together these used 7.5 vCPU-hours and 4 s of an H100.", "These runs were for 5 cuts of its faces together."]}}